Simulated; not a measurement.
{"formula": "Ca2Au4ZnSi3", "space_group": "P-4m2", "property": "optical response and colour of a metal", "method": {"name": "r²SCAN", "program": "dft", "known_error": "In our tests on 21 metals, its reflectance near 633 nm missed the measured one by 4 percentage points in the median, but by 19 to 28 in copper, TiN and AuAl₂, and in an earlier test by 38 in VN."}, "notes": ["The spectrum is that of independent particles, without local fields or spin–orbit coupling. The free electrons' damping isn't calculated, but taken as 0.1 eV. The transitions between bands are smeared by 0.1 eV, and their lifetimes, which would smooth peaks and dips, are left out.", "A reflectance is a flat surface's at normal incidence, and the colour is that of its mirror reflection in daylight. They and ε are means over polarisations. The film is free-standing and has that mean ε, and the sunlight is AM1.5G. The sphere is far smaller than the wavelength, and a value for a range is a mean over photon energy. The dip is the lowest clear local minimum from 390 to 750 nm, and its place is only rough.", "r²SCAN puts the filled d bands of Au too high, so any transitions from them begin too low, in a true metal by some tenths of an eV.", "The lowest plasmon is taken as the first energy at which ε₁ rises through zero with an ε₂ under 2, or under 5 if that zero is sharp. The strongest peak of energy loss can lie far higher. Over 8 eV ε₁ often grazes zero, so the plasmon can be many eV wide, and another zero could have counted. Its energy hasn't been tested against measurement."], "structure": {"cell": {"a": 4.29, "c": 10.37}, "sites": [["Ca", "2g", 0, 0.5, 0.2474], ["Au", "1a", 0, 0, 0], ["Au", "1b", 0.5, 0.5, 0], ["Au", "2g", 0, 0.5, 0.6343], ["Zn", "1c", 0.5, 0.5, 0.5], ["Si", "1d", 0, 0, 0.5], ["Si", "2g", 0, 0.5, 0.8668]], "relaxed_in": "r²SCAN", "starting_structure": "a calculated one from the Alexandria database"}, "values": {"unscreened_plasma_energy_of_free_electrons_eV": 5.51, "least_unscreened_plasma_energy_over_polarisations_eV": 5.44, "polarisation_of_plasmon_and_onset": "none, as they are those of the mean ε", "lowest_plasmon_eV": 13.92, "interband_onset_eV": null, "reflectance_percent": {"450 nm": 54, "550 nm": 54, "633 nm": 53, "650 nm": 52}, "permittivity_at_633_nm": {"ε1": -2.8, "ε2": 14}, "dip_in_reflectance": {"wavelength_nm": 510, "reflectance_percent": 50}, "interband_ε2": {"0.5 eV": 59, "0.75 eV": 33, "1 eV": 19, "1.25 eV": 16, "1.5 eV": 15, "2 eV": 14, "3 eV": 9.1, "5 eV": 6.1}, "plasmonic_quality_−ε1/ε2_at_633_nm": 0.2, "colour_CIELAB": {"L*": 78, "a*": 1, "b*": 1, "C*": 2}, "sunlight_absorbed_by_an_opaque_piece_percent": 37, "daylight_through_a_10_nm_film_percent": 34, "width_of_hyperbolic_range_eV": 0.0, "absorption_of_a_small_sphere_in_water_um2_per_um3": {"400 to 700 nm": 23, "700 to 1350 nm": 6.8}, "mean_interband_ε2_from_800_to_2500_nm": 26}, "ground_state": {"method": "r²SCAN", "program": "dft", "energy_above_hull_meV_per_atom": 6, "magnetic_order": "none"}, "notes_on_the_results": {"notes": ["The free electrons' plasma energy is 5.51 eV (5.5 across c and 5.4 along c). The mean ε₁ first rises through zero at 2.45 eV, but with an ε₂ of 11 that is too damped to count as a plasmon. The lowest zero that is sharp, or has little loss, is the plasmon at 13.92 eV.", "Up to 8 eV, the mean ε₂ of the transitions between bands has a local peak of 14 at 2.6 eV. It is already over 1 at 0.3 eV, the lowest energy that is looked at, so no onset is given. A clear window, in which it stays under 1 just above the plasmon, is looked for only where the plasmon lies under 5 eV.", "At 633 nm, by axis, ε is −0.12 + 14i across c and −8.3 + 14i along c. Depending on the polarisation, it reflects 49% across c and 62% along c, a contrast of 14 points by the unrounded values.", "The absorption of a small sphere of it in water has no strong, clear peak between 0.5 and 5 eV, but rises to 69 μm² per μm³ by 5 eV. The sphere's plasmon needs ε₁ near −3.5 and a small ε₂.", "From 2.98 eV to 4.40 eV, ε₁ is negative for one polarisation and positive for another, and that is the widest of several such stretches. But to count as hyperbolic it has to be larger in size than ε₂ in both, and no such range is 0.05 eV wide. Within that stretch it comes nearest at 3.20 eV, where ε is −2.3 + 10i across c and 0.96 + 7.0i along c."]}, "run_times": {"this_property": ["r²SCAN single point with independent-particle optics (10 atoms, 294 k-points, 147-point k-mesh for the optics, 129 bands, k·p interpolation between the k-points): 72 s on 4 vCPUs (AMD EPYC)."]}}